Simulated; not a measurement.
{"formula": "K2AgCuF6", "space_group": "Fm-3m", "property": "magnetic ordering temperature, exchange couplings and magnons", "method": {"name": "r²SCAN+U (U = 3 eV on Cu) fit to collinear orders' energies, with a classical Monte Carlo", "program": "The DFT code and UppASD 6.0.2", "known_error": "Our tests had too few crystals with such spins to give its error."}, "notes": ["The couplings are from the energies of collinear orders, with the relaxed crystal held. 10 runs were made, in cells of up to 40 atoms. The k-meshes have 32 to 64 points.", "The Curie–Weiss temperature is much rougher than an ordering temperature, and can have the wrong sign where couplings compete.", "With the same couplings, quantum spins S would have mean-field and Curie–Weiss temperatures (S + 1)/S times as large as these classical ones.", "With a U the couplings and magnons may still be too strong. Classical spins order too low, which can hide that in the temperature.", "The remaining notes are on the crystal's structure and ground state.", "In our tests on five chlorides and bromides, the gap in r²SCAN with a U was up to 1.5 eV too narrow. We have tested no fluoride, whose gap may be several eV too narrow.", "r²SCAN+U can choose the wrong magnetic order, or give one to a crystal that really has none.", "Where Cu is beyond divalent, the gap and the moments can be false: r²SCAN with a U gave both to LaCuO₃, whose films are paramagnetic metals (Wang et al., arXiv:2504.07369, 2025)."], "caution": "Some of these results are doubtful; see the notes after them.", "values": {"neel_temperature_K": null}, "structure": {"cell": {"a": 8.363}, "sites": [["K", "8c", 0.25, 0.25, 0.25], ["Ag", "4a", 0, 0, 0], ["Cu", "4b", 0.5, 0.5, 0.5], ["F", "24e", 0.2697, 0, 0]], "relaxed_in": "r²SCAN+U (U = 3 eV on Cu)", "starting_structure": "a calculated one from the Open Quantum Materials Database"}, "ground_state": {"method": "r²SCAN+U", "program": "dft", "energy_above_hull_meV_per_atom": 19, "magnetic_order": "antiferromagnetic"}, "notes_on_the_results": {"notes": ["Without a U, this fit gave KCuF₃ five times its measured temperature, so with spins on Cu none of the figures below is given as a value.", "They are fitted to E = −Σ J e·e over pairs of unit vectors, so a positive J favours parallel spins. There are 2 couplings, out to 8.4 Å, which take in those of longer bonds. The fit misses the energies by 1.5 meV per spin, where those energies span 54 meV per spin. So large a misfit could hide weak couplings that matter, so the results are rough. The spins are Cu 2.0 μB, by the orders' net moments.", "The chief couplings in meV, each with the first atom's number of such neighbours and how their spins lie: Cu–Cu −5.82 (12 at 5.91 Å, half opposed), −2.95 (6 at 8.36 Å, opposed).", "All of one atom's couplings add up to: Cu +17.7 meV. In such a sum each counts as positive where it favours this order. In the model, parallel spins lie 53 meV per spin above this order, with the structure held.", "In the model this order is stable against every small turn, so no spiral, canting or other order lies lower.", "In a classical Monte Carlo (UppASD) it orders at 13 K, against 68 K in mean field. In two directions or three the order has next to no stiffness against a slow twist, since its couplings are weak there, or cancel. The Monte Carlo's figure then rests on what little holds the order together, and on the shape of the sample that was simulated, so it isn't given as a value. Whether and where the real crystal orders would also depend on quantum fluctuations and on the anisotropy, which is left out. The Curie–Weiss temperature is −338 K for these classical spins.", "Magnons, by UppASD's linear spin-wave theory without anisotropy: their band is 53 meV wide, and long waves travel at 39 km/s in the fastest direction and 2.6 in the slowest. But the long waves depend too much on distant couplings for that to be given as a value.", "The remaining notes are on the crystal's structure and ground state.", "Another structure of this formula, one from OQMD in space group P2_1/c, lies 12 meV per atom below the crystal."]}, "run_times": {"this_property": ["r²SCAN+U single point, 4 runs (20 atoms, 64 k-points, spin-polarised): 14 to 21 s each on 4 vCPUs (AMD EPYC), summing to 70 s.", "r²SCAN+U single point, 6 runs (40 atoms, spin-polarised): from 10 s (32 k-points) to 37 s (36 k-points) on 16 vCPUs, summing to 2.2 min.", "UppASD, classical Heisenberg Monte Carlo temperature scan with the model's ground state and spin waves (2 spins and 18 couplings per cell, supercells of some thousands of spins): 23 s on 16 vCPUs (AMD EPYC).", "Together these used 47 vCPU-minutes."]}}